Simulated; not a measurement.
{"formula": "La2YScO6", "space_group": "P2_1/c", "property": "relaxed structure and formation energy", "method": {"name": "r²SCAN", "program": "dft", "known_error": "On oxides and halides in our tests, it missed measured formation enthalpies by 0.07 eV per atom and volumes by 1% on average. Its competing phases and elements may have used any of our builds. Put on one zero, their energies agreed within 0.13 meV per atom in nine of ten, but about one magnetic run in fifty ended in another state."}, "notes": ["A learned potential took the relaxation's first steps, and DFT finished it. No distortion of lower symmetry was looked for, except any that an order of spins or orbitals brings, so the crystal may be unstable against one.", "The hull is built from a list of measured and predicted phases of these elements, in the same method. Most of those were relaxed by a learned potential and then loosely by DFT, which in a few left the potential's cell as it was.", "In our tests the cohesive energies of 22 transition metals missed by 0.4 eV per atom on average, and a compound carries its elements' errors in proportion.", "A label such as O1 counts that element's sites, in the structure's order.", "Our list of phases has no other structure of this formula, so none was compared.", "The gap in r²SCAN is typically 20 to 30% too narrow, by our tests."], "structure": {"cell": {"a": 5.776, "b": 5.957, "c": 10.094, "beta": 124.6}, "sites": [["La", "4e", 0.264, 0.0488, 0.7496], ["Y", "2a", 0, 0, 0], ["Sc", "2d", 0.5, 0, 0.5], ["O", "4e", 0.1428, 0.0466, 0.2583], ["O", "4e", 0.266, 0.6915, 0.06], ["O", "4e", 0.374, 0.2056, 0.0631]], "relaxed_in": "r²SCAN", "before_relaxation": {"source": "a calculated one from the Alexandria database", "space_group": "P2_1/c", "cell": {"a": 5.802, "b": 5.994, "c": 10.162, "beta": 124.46}, "sites": [["La", "4e", 0.2646, 0.049, 0.7493], ["Y", "2a", 0, 0, 0], ["Sc", "2d", 0.5, 0, 0.5], ["O", "4e", 0.1389, 0.0506, 0.2584], ["O", "4e", 0.2672, 0.6905, 0.0618], ["O", "4e", 0.3774, 0.2051, 0.0656]]}}, "values": {"formation_energy_eV_per_atom": -3.784, "energy_above_hull_meV_per_atom": 21, "cohesive_energy_eV_per_atom": 7.09, "band_gap_eV": 4.71, "gap_is_direct": false, "least_direct_gap_eV": 4.78, "density_g_per_cm3": 5.9, "volume_Å3_per_atom": 14.3, "magnetic_order": "none", "dimensions_of_bonding": 3, "is_polar": false, "nearest_neighbours_Å": {"Sc–O": 2.1, "Y–O": 2.24, "La–O": 2.37}, "neighbours": {"La": "8 O at 2.37 to 3.00 Å [1 more O at 3.52 Å]", "Y": "6 O (2 at 2.24, 2 at 2.25 and 2 at 2.26 Å) [YO₆ octahedron, angles 87 to 93°]", "Sc": "6 O (2 at 2.10, 2 at 2.13 and 2 at 2.14 Å) [ScO₆ octahedron]", "O1": "1 Sc at 2.14 Å, 1 Y at 2.26 Å and 2 La at 2.37 and 2.52 Å", "O2": "1 Sc at 2.10 Å, 1 Y at 2.25 Å and 3 La (1 at 2.40, 1 at 2.74 and 1 at 3.00 Å)", "O3": "1 Sc at 2.13 Å, 1 Y at 2.24 Å and 3 La (1 at 2.40, 1 at 2.73 and 1 at 3.00 Å)"}, "shortest_distances_of_other_pairs_Å": {"La–Y": 3.4, "La–Sc": 3.4}, "lowest_mixture_of_other_formulas": [{"formula": "LaScO3", "space_group": "Pnma", "share_of_atoms": 0.5, "formation_energy_eV_per_atom": -3.833, "structure_is_from": "the Materials Project"}, {"formula": "La2O3", "space_group": "P-3m1", "share_of_atoms": 0.25, "formation_energy_eV_per_atom": -3.683, "structure_is_from": "the Materials Project"}, {"formula": "Y2O3", "space_group": "Ia-3", "share_of_atoms": 0.25, "formation_energy_eV_per_atom": -3.871, "structure_is_from": "the Materials Project"}], "energy_above_that_mixture_meV_per_atom": 21}, "notes_on_the_results": {"notes": ["Through its 8 O, La shares faces with 1 Y and 1 Sc, edges with 4 La, 2 Y and 2 Sc, and corners with 6 La, 1 Y and 1 Sc. Through its 6 O, Y shares faces with 2 La, edges with 4 La, and corners with 2 La and 6 Sc. Through its 6 O, Sc shares faces with 2 La, edges with 4 La, and corners with 2 La and 6 Y.", "The formation energy is relative to double hcp La, hcp Y (ferromagnetic in r²SCAN, unlike the real metal; the moments lower that metal by about 40 meV per Y atom), hcp Sc (ferromagnetic in r²SCAN, unlike the real metal; the moments lower that metal by about 40 meV per Sc atom) and O₂ molecules.", "No moments survive from a start with parallel spins.", "The band gap is indirect, from a point near k = (0.29, 0.13, −0.33) to Γ. The least direct gap lies at Γ. Here k is in the reciprocal axes of the conventional cell."]}, "run_times": {"relaxation_and_ground_state": ["The learned potential PET-MAD, first guess at the structure, which DFT may not use (20 atoms): 18 s on 4 vCPUs (AMD EPYC).", "r²SCAN single point (20 atoms, 36 k-points, spin-polarised): 24 s on 4 vCPUs (AMD EPYC).", "r²SCAN single point (20 atoms, 140 k-points): 11 s on 16 vCPUs (AMD EPYC).", "r²SCAN relaxation (20 atoms, 36 k-points, 5 steps): 13 s on 16 vCPUs (AMD EPYC).", "r²SCAN single point with band energies (20 atoms, 36 k-points, bands at 97 k-points): 13 s on 16 vCPUs (AMD EPYC).", "r²SCAN single point with band energies, 2 runs (20 atoms, 36 k-points): 19 s (bands at 15 k-points) and 26 s (bands at 20 k-points) on 4 vCPUs (AMD EPYC).", "Together these used 16 vCPU-minutes."]}}